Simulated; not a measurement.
{"formula": "Ba13Sn8Si6As22", "space_group": "I-42m", "property": "self-trapping of a carrier as a small polaron", "of": {"carrier": "hole"}, "method": {"name": "r²SCAN+rVV10 supercell at one k-point, searched from several distortions in PBEsol, with the carrier's self-interaction avoided by taking its energy from an orbital of the distorted, neutral cell and its forces from a run with a twentieth of it", "program": "VASP 6.6.1, with our DFT code for the permittivities", "known_error": "In 34 cases in oxides and halides, of which only three were free holes, it agreed with measurement on whether a carrier traps itself."}, "notes": ["Only a few of the crystal's bonds and sites were distorted, so a trap elsewhere isn't ruled out.", "The values leave out spin–orbit coupling."], "caution": "The crystal's structure or ground state is in some doubt; see the notes after the results.", "structure": {"cell": {"a": 14.488, "c": 13.624}, "sites": [["Ba", "2a", 0, 0, 0], ["Ba", "8i", 0.1675, 0.1675, 0.326], ["Ba", "16j", 0.1255, 0.367, 0.5844], ["Sn", "16j", 0.0497, 0.2279, 0.8334], ["Si", "4d", 0, 0.5, 0.25], ["Si", "8i", 0.0846, 0.0846, 0.5994], ["As", "4e", 0, 0, 0.2844], ["As", "8g", 0.1868, 0, 0.5], ["As", "8i", 0.1695, 0.1695, 0.9738], ["As", "8i", 0.1791, 0.1791, 0.6981], ["As", "16j", 0.0922, 0.3982, 0.3444]], "relaxed_in": "r²SCAN+rVV10", "starting_structure": "a measured one from the Crystallography Open Database"}, "values": {"trapping_energy_eV": 0.0}, "ground_state": {"method": "r²SCAN+rVV10", "program": "our DFT code", "energy_above_hull_meV_per_atom": 0, "magnetic_order": "none"}, "notes_on_the_results": {"notes": ["The supercell has 49 atoms, and its images lie 12.3 Å apart. In that cell, at one mean-value k-point, away from Γ, VASP relaxed four starting distortions with PBEsol, in which none bound the hole, and then the likeliest of them with r²SCAN+rVV10. In r²SCAN+rVV10, at that k-point, the undistorted cell's highest filled orbital is 69% on As, 19% on Sn and 11% on Ba, counting only what lies within spheres about the atoms.", "No self-trapped hole was found. From the likeliest starting structure it spread too far to count as localised in both functionals, even when the forces that it exerts on the atoms were artificially increased. So the trapping energy is given as 0. A large polaron, wider than the cell, isn't ruled out.", "A starting distortion around a single atom was calculated for As and Sn, and for no other element. A lower state may have been missed, since the starting structures covered three of the five sites of As.", "The remaining notes are on the crystal's structure and ground state.", "At its size, the gap in r²SCAN+rVV10 is typically 20 to 40% too narrow, by our tests, and can be under half the real one."]}, "run_times": {"this_property": ["Our DFT code, r²SCAN single point (49 atoms, 2×2×2 k-mesh): 42 s on 4 vCPUs (AMD EPYC).", "Our DFT code, r²SCAN single point (49 atoms, 3×3×3 k-mesh): 23 s on 16 vCPUs (AMD EPYC).", "Our DFT code, r²SCAN single point with band energies, 3 runs (49 atoms, 2×2×2 k-mesh): from 47 s (bands at 15 k-points) to 87 s (bands at 30 k-points) on 16 vCPUs (AMD EPYC), summing to 3.6 min.", "Our DFT code, r²SCAN DFPT Γ-point phonons, permittivity and Born charges with their ground state (49 atoms, 3×3×3 k-mesh, further k-points of its own for the field's response): 40 min on 16 vCPUs (Intel Xeon).", "Our DFT code, r²SCAN DFPT Γ-point phonons with their ground state (49 atoms, 4×4×4 k-mesh): 44 min on 16 vCPUs (Intel Xeon).", "pydefect, finite-size charge corrections: 2 s on 4 vCPUs (AMD EPYC)."]}}